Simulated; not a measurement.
{"material": "amorphous SiO₂/largely crystalline HfO₂ with an oxide layer of 50% Ga and 50% Y", "family": "dipole layers between amorphous silica and largely crystalline hafnia", "design": {"dopant": "Ga", "codopant": "Y", "share": 50}, "added_cations_1e14_per_cm2": {"Ga": 3.63, "Y": 3.63}, "method": "Learned potentials made this structure. NEP89 quenched the two films, and PET-MAD relaxed them, and then, with every mass set to 25 u, melted the middle of the stack at 5000 K, held it at 3200 K for 4.5 ps, cooled it to 1400 K in 9 ps and then to 100 K, and relaxed it. r²SCAN in our DFT code at 500 eV (PAW, Γ point, dipole correction) then relaxed it for up to 12 steps, towards 0.12 eV/Å. Atoms tagged 0 stayed where the potentials put them, and those tagged 2 moved as one body. The undoped stacks' and crystalline oxides' values were calculated beforehand in our DFT code, with the same PAW files. A threshold shift is the vacuum step of a blank, which is the same stack with a layer of HfO₂, less this stack's.", "check_against_measurements": {"summary": "This method missed its check against measured shifts twice. At first, against the stack with no layer, only three of La, Al, Y, Mg and Sc had the right sign, where four were asked. The blank was brought in after that, and Ti, Ta, Sr and three lanthanides were tried, the last with Y standing in for them in the melt. Differences between layers were then 0.32 V off (root mean square), where 0.25 was allowed and predicting no change gives 0.44. Against the blank, ten of the 11 shifts were too negative, and two of the three measured as positive weren't reproduced. The most negative shift was about twice the largest reported for it, and for the four new elements with negative measured shifts, differences were no better than predicting none. So the check supports a large change's direction, and not its size. Most measured doses are unknown, and two values are inferred from abstracts. The other elements, and the gap, thickness and energy, are unchecked.", "properties": {"threshold shift": {"bar": "missed, with differences between layers 0.32 V off, where 0.25 was allowed and predicting no change gives 0.44, and two of three measured positive shifts not reproduced", "least_change_taken_as_resolved": "0.75 V"}}}, "limits": "There is no silicon channel, gate metal or fixed charge, and the layer was put at the interface by hand. The potentials have no explicit long-range electrostatics. PET-MAD's energies favour large dipoles more than r²SCAN's do, so it probably exaggerates differences between layers. The slab's free faces can set its gap. The melt's height is fixed by an assumed volume for each oxide, which the added thickness mostly repeats.", "zero_of_the_shifts": "The blank only adds HfO₂ to HfO₂, which should shift nothing, yet its vacuum step lies 0.26 ± 0.05 V from that of the stack with no layer, for an unknown cause. So the zero of these shifts is unsure by about that much, and those from the blank were mostly more negative than the measured ones. This layer's mean shift is negative from the blank and positive from the stack with no layer, so the calculation doesn't show which way it moves a threshold.", "cells": 126, "threshold_shift_V": {"mean": -0.249, "standard_error": 0.071}, "added_thickness_angstrom": {"mean": 2.283, "standard_error": 0.023}, "slab_gap_r2SCAN_plus_HSE06_opening_eV": {"mean": 5.002, "standard_error": 0.041}, "energy_per_cation_from_crystalline_oxide_eV": {"mean": 0.092, "standard_error": 0.03}, "single_cells_shifts_V": [-0.21, -1.03, -1.76, 0.4, -0.89, 0.24, 0.61, 0.28, -0.82, -1.64, -0.45, 0.26, -0.21, -0.77, 1.05, -0.43, -2.41, -0.75, -1.27, 0.04, 0.29, 0.51, -1.24, 0.81, -0.92, 0.71, -0.09, -0.55, -0.35, 0.18, 0.52, -1.11, -1.1, -0.48, 1.17, -1.54, -0.3, 0.72, 0.48, -1.44, 1.17, 0.71, -1.16, 0.29, -1.41, 1.28, -0.54, 0.45, -0.2, -0.17, 0.74, 0.91, -0.39, 0.71, 0.17, 0.02, 0.06, 0.03, 0.11, -0.87, 0.34, 0.26, 0.37, -0.17, -0.95, -0.65, -0.16, -0.52, 0.07, -0.52, 0.25, 0.62, -0.81, 0.61, -1.13, -0.12, -0.5, -0.2, -0.38, -1.19, 0.47, -0.22, -0.27, -0.26, -1.01, -1.85, -0.41, -0.28, -0.32, -2.48, -0.78, 1.15, -0.71, 0.33, 0.41, -1.09, -0.18, -0.95, -1.18, -1.15, -0.39, 0.28, -1.62, 0.12, 0.19, 0.81, -1.01, -0.24, -0.5, 0.63, 0.16, -0.87, -0.62, 1.08, -0.91, -0.41, -1.04, -1.61, 0.52, -1.54, 0.13, 0.3, 1.24, -0.58, 1.35, 0.27], "report": "Means over 126 cells, each ± its standard error. Learned potentials melted, quenched and relaxed them, and r²SCAN relaxed their middles further.\nLeft out: 1 because an atom of the melt reached an outer face; 1 because the gap was under 0.2 eV.\nThreshold shift from the blank: −0.25 ± 0.07 V. Single cells scatter by 0.80 V, with quartiles of −0.86, −0.22 and +0.30 V.\nThat is a dipole of −0.09 ± 0.03 D for each added cation, counted positive where the hafnia's side is positive.\nFrom the stack with no layer, the shift would be +0.01 ± 0.07 V. The check against measurements didn't settle which zero is better. The two zeros give opposite signs here.\nFormal ionic charges on the same atoms, with no electronic screening, would give −0.43 ± 0.27 V from the blank.\nIn 4 of the cells, HSE06 at fixed atoms moves the shift by −0.03 ± 0.02 V. That isn't included.\nNo measured shift was compared for Ga.\nMeasured with Y alone, in other stacks: −0.14 V for 0.1 nm of its oxide, and −0.22 V for 0.7 nm (Zheng et al., IEEE Transactions on Electron Devices, 2022).\nGa: effective coordination number 4.1, with Ga–O bonds of 1.87 Å. Of its oxygens, 40% also bind Si and 55% Hf. Its depths have a standard deviation of 2.0 Å.\nY: effective coordination number 5.2, with Y–O bonds of 2.26 Å. Of its oxygens, 43% also bind Si and 59% Hf. Its depths have a standard deviation of 1.8 Å.\nAgainst the stack with no layer, Si–O–Si bridges change by −2.5 ± 0.2 a cell, and oxygens on just one Si by +5.1 ± 0.4. Against the blank, whose HfO₂ itself opens about two bridges, they change by −0.5 ± 0.2 and +1.0 ± 0.4.\nThickness added to the stack with no layer: +2.28 ± 0.02 Å. The melt was held 2.38 Å taller, by an assumed 32.8 Å³ for each added cation with its oxygen, so this thickness mostly repeats an input.\nGap of the whole slab: 5.00 ± 0.04 eV, against 5.09 in the blank. It is r²SCAN's mean of 3.93 eV, plus the 1.07 eV that HSE06 adds in 4 of the cells.\nIn r²SCAN the highest filled state lies 95% on O, with 26% in the two unmelted outer layers. In r²SCAN the lowest empty state lies 49% on O, 34% on Hf, 9% on Ga, with 44% in the two unmelted outer layers. A state's shares are as our DFT code divides it among the atoms, and another division would give other shares.\nEnergy to take in a cation from Ga₂O₃ (space group 12, relaxed in r²SCAN in VASP) and Y₂O₃ (space group 206, relaxed in r²SCAN in VASP): +0.09 ± 0.03 eV. It includes what the fast quench leaves in the glass.\nr²SCAN's root mean square force on the melted atoms was 0.17 eV/Å before it relaxed them. The largest force left in a cell has a median of 0.10 eV/Å, and is at most 2.21.", "run_times": ["melt and quench of 2 cells with the learned potential PET-MAD, 64 runs (164 atoms): 1,965 to 5,488 s each on 4 vCPUs (AMD EPYC, Intel Xeon).", "r²SCAN relaxation in our DFT code, 127 runs (164 atoms): 103 to 983 s each on 16 vCPUs (AMD EPYC, Intel Xeon).", "HSE06 single point in our DFT code, 4 runs (164 atoms): 441 to 606 s each on 16 vCPUs (AMD EPYC)."]}